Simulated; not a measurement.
{"material": "amorphous SiO₂/largely crystalline HfO₂ with an oxide layer of P, at 3.6×10¹⁴ cations/cm²", "family": "thinner and thicker dipole layers between amorphous silica and largely crystalline hafnia", "design": {"dopant": "P", "codopant": null, "share": 50, "cations": 4}, "added_cations_1e14_per_cm2": {"P": 3.63}, "method": "Learned potentials made this structure. NEP89 quenched the two films, and PET-MAD relaxed them, and then, with every mass set to 25 u, melted the middle of the stack at 5000 K, held it at 3200 K for 4.5 ps, cooled it to 1400 K in 9 ps and then to 100 K, and relaxed it. r²SCAN at 500 eV (PAW, Γ point, dipole correction) then relaxed it for up to 12 steps, towards 0.12 eV/Å. Atoms tagged 0 stayed where the potentials put them, and those tagged 2 moved as one body. The undoped stacks' and crystalline oxides' values were calculated beforehand in the DFT code, with the same PAW files. A threshold shift is the vacuum step of a blank, which is the same stack with a layer of HfO₂, less this stack's. In trials with P alone, at eight cations a cell, no chain of bonds joined the silica to the hafnia in 3 of 16 cells. The shift of such a cell is that of two separate faces with the oxide between them, and not of a bonded gate stack. The blank's layer has as many cations as this one. What HSE06 adds to the blank is taken from a blank with eight. No cell was tested for whether bonds still join the silica to the hafnia.", "check_against_measurements": "At this dose the method failed its check. With La, Al and Y, mean shifts from the blank were 0.165 V off, where predicting no shift gives 0.166, though the three came out in the measured order. From the stack with no layer, which wasn't the check's zero, they were 0.05 V off. The measured values were interpolated or scaled from other doses, and the other elements and quantities are unchecked at this one. No measured shift was compared for P.", "limits": "There is no silicon channel, gate metal or fixed charge, and the layer was put at the interface by hand. The potentials have no explicit long-range electrostatics. PET-MAD's energies favour large dipoles more than r²SCAN's do, so it probably exaggerates differences between layers. The slab's free faces can set its gap. The melt's height is fixed by an assumed volume for each oxide, which the added thickness mostly repeats.", "note": "This is one small glass. Its step scatters from glass to glass by 0.6 to 1.2 V, depending on the layer, so only the mean of many is a prediction. A state's shares are as the DFT code divides it among the atoms, and another division would give other shares.", "zero_of_the_shifts": "The blank only adds HfO₂ to HfO₂, which should shift nothing, yet its vacuum step lies 0.21 ± 0.05 V from that of the stack with no layer, for an unknown cause. So the zero of these shifts is unsure by about that much, and those from the blank were mostly more negative than the measured ones.", "threshold_shift_of_all_cells_V": {"mean": -0.43, "standard_error": 0.091, "cells": 123, "mean_from_the_stack_with_no_layer": -0.207}, "r2SCAN": {"vacuum_step_hafnia_less_silica_eV": -1.398, "slab_gap_eV": 3.83, "highest_filled_state_shares": {"O": 0.95, "Si": 0.04, "Hf": 0.02, "P": 0.0}, "lowest_empty_state_shares": {"O": 0.42, "Si": 0.0, "Hf": 0.58, "P": 0.0}, "threshold_shift_V": 0.127, "largest_force_left_eV_per_angstrom": 0.044, "dopants": {"P": {"effective_coordination_number": 3.97, "oxygen_bond_angstrom": 1.537, "share_of_its_oxygens_on_Si": 0.12, "share_of_its_oxygens_on_Hf": 0.88}}, "Si_O_Si_bridges": 46, "oxygens_on_one_Si": 4, "O_O_bonds": 0}, "structure_from_the_learned_potentials": {"cell_angstrom": [10.5, 10.5, 29.0], "elements": "O O Si Si O O O O O Si O O O Si Si Si O O Si O Si O O Si O Si O Si O O O O O O O Si Si O Si O Si Si Si O O O Si Si O Si O O O O Si O O Si O O O O O O Si O O O O O Si O Hf O O O O Hf Hf Hf O O O O O Hf O Hf O Hf O O O O Hf Hf O O Hf O O O Hf Hf Hf O O O O Hf O O Hf O O Hf Hf O O O O O O O O Hf O Hf O O O O Hf O O O Hf Hf O Hf O O Hf O O O O P O O P O O P O O O P", "tags": "01011100010100111110101100111011011000000010000101000001101110110101001122121222111121212111222212121112122211222112112212211112111212212221121211111111111111", "positions_angstrom": [[4.548, 9.423, 6.488], [9.882, 3.522, 9.531], [1.286, 8.733, 9.098], [0.695, 2.62, 9.909], [5.193, 2.052, 12.954], [3.65, 1.101, 11.066], [8.358, 1.677, 8.659], [8.595, 7.397, 7.952], [8.01, 4.345, 7.764], [4.382, 6.582, 10.437], [7.079, 8.586, 5.999], [0.646, 1.679, 11.204], [4.397, 6.359, 8.875], [4.321, 5.8, 7.379], [5.412, 8.722, 12.027], [4.088, 0.866, 12.658], [8.837, 8.832, 9.887], [7.799, 5.765, 12.78], [8.972, 6.695, 12.194], [0.946, 1.65, 8.641], [9.376, 7.414, 9.368], [2.76, 8.645, 8.41], [5.942, 1.288, 9.88], [4.755, 3.481, 12.37], [8.089, 6.135, 5.773], [7.242, 4.876, 6.419], [6.701, 9.36, 11.28], [4.474, 1.989, 9.974], [4.787, 9.926, 12.834], [6.336, 0.711, 5.517], [4.378, 8.134, 10.911], [3.074, 5.866, 11.082], [6.229, 2.314, 7.556], [5.746, 7.452, 13.054], [3.169, 3.713, 12.602], [0.662, 1.818, 7.03], [0.393, 9.435, 6.423], [3.767, 2.085, 8.49], [6.037, 2.273, 5.958], [2.039, 2.406, 6.454], [8.977, 3.139, 8.228], [6.831, 1.205, 8.557], [0.336, 0.115, 11.51], [0.237, 0.528, 6.124], [6.647, 10.227, 7.936], [4.456, 2.57, 5.818], [3.451, 2.866, 7.073], [8.303, 9.335, 11.311], [1.895, 8.942, 5.981], [2.33, 4.487, 11.466], [9.952, 2.892, 6.945], [6.951, 3.549, 5.447], [3.434, 4.455, 7.355], [9.718, 8.455, 5.83], [8.378, 7.651, 6.365], [4.814, 3.43, 10.711], [1.928, 3.662, 10.145], [3.227, 8.516, 6.836], [9.178, 0.157, 11.526], [10.238, 6.522, 13.201], [0.772, 10.088, 12.934], [3.613, 6.975, 6.508], [5.524, 4.676, 13.137], [5.817, 6.0, 10.949], [6.135, 9.835, 6.438], [9.068, 6.368, 10.599], [0.512, 7.299, 9.274], [2.006, 5.968, 14.221], [0.296, 9.447, 8.036], [5.799, 5.492, 6.813], [6.232, 5.98, 12.513], [1.126, 9.628, 10.439], [1.461, 0.145, 22.023], [5.296, 8.899, 21.544], [6.236, 4.485, 18.02], [0.092, 0.149, 23.496], [5.618, 6.912, 17.79], [9.298, 1.894, 23.124], [1.46, 7.145, 22.022], [9.298, 8.893, 23.126], [0.207, 2.103, 17.73], [9.072, 0.544, 19.56], [1.317, 10.366, 19.978], [3.294, 8.642, 14.768], [5.341, 7.148, 23.502], [7.635, 6.264, 18.457], [8.152, 0.144, 23.552], [4.13, 5.499, 18.555], [2.573, 1.895, 21.74], [0.374, 5.588, 19.24], [2.16, 5.231, 18.276], [8.009, 2.594, 17.804], [0.093, 7.148, 23.497], [8.152, 3.645, 23.551], [4.045, 8.894, 23.127], [6.709, 7.145, 22.028], [9.035, 4.841, 18.836], [0.045, 5.401, 21.539], [4.432, 7.783, 16.02], [7.821, 1.895, 21.74], [9.231, 7.551, 18.919], [4.119, 10.185, 19.644], [10.088, 8.031, 16.667], [1.46, 3.645, 22.023], [5.339, 8.505, 19.215], [8.152, 7.144, 23.553], [5.341, 0.147, 23.501], [7.821, 5.396, 21.739], [2.933, 0.928, 13.722], [4.023, 1.851, 19.62], [7.823, 8.894, 21.74], [5.341, 3.647, 23.502], [4.045, 5.394, 23.128], [8.662, 8.245, 12.452], [0.681, 3.671, 19.891], [4.045, 1.894, 23.129], [9.994, 9.35, 19.605], [1.24, 7.359, 19.928], [0.046, 8.899, 21.54], [5.295, 5.4, 21.545], [2.636, 1.628, 18.201], [0.092, 3.646, 23.495], [2.9, 3.646, 23.551], [7.962, 7.332, 16.682], [5.664, 2.005, 18.468], [9.545, 2.509, 19.31], [4.008, 3.789, 19.602], [6.71, 0.144, 22.029], [6.751, 7.203, 19.969], [0.249, 6.154, 17.062], [1.527, 0.689, 16.175], [2.9, 0.145, 23.551], [1.763, 5.124, 16.183], [0.045, 1.9, 21.538], [2.574, 8.895, 21.736], [0.728, 9.06, 17.961], [9.297, 5.395, 23.125], [6.709, 3.645, 22.028], [5.294, 1.9, 21.544], [1.832, 9.958, 14.57], [3.754, 8.78, 17.563], [2.9, 7.145, 23.55], [2.448, 8.893, 19.159], [2.573, 5.395, 21.738], [8.635, 9.593, 16.32], [0.172, 4.534, 14.743], [0.908, 4.705, 12.251], [1.59, 1.886, 17.1], [6.84, 9.281, 18.023], [3.67, 5.912, 16.421], [6.764, 3.092, 18.513], [3.806, 7.232, 19.625], [0.577, 8.468, 15.158], [7.361, 8.84, 16.639], [7.223, 3.331, 19.962], [6.217, 8.801, 15.643], [2.025, 3.148, 16.338], [0.713, 5.401, 13.634]]}, "structure_after_r2SCAN": {"cell_angstrom": [10.5, 10.5, 29.0], "elements": "O O Si Si O O O O O Si O O O Si Si Si O O Si O Si O O Si O Si O Si O O O O O O O Si Si O Si O Si Si Si O O O Si Si O Si O O O O Si O O Si O O O O O O Si O O O O O Si O Hf O O O O Hf Hf Hf O O O O O Hf O Hf O Hf O O O O Hf Hf O O Hf O O O Hf Hf Hf O O O O Hf O O Hf O O Hf Hf O O O O O O O O Hf O Hf O O O O Hf O O O Hf Hf O Hf O O Hf O O O O P O O P O O P O O O P", "tags": "01011100010100111110101100111011011000000010000101000001101110110101001122121222111121212111222212121112122211222112112212211112111212212221121211111111111111", "positions_angstrom": [[4.548, 9.423, 6.488], [9.88, 3.516, 9.533], [1.286, 8.733, 9.098], [0.685, 2.61, 9.921], [5.117, 1.986, 12.992], [3.622, 1.068, 11.065], [8.358, 1.677, 8.659], [8.595, 7.397, 7.952], [8.01, 4.345, 7.764], [4.384, 6.548, 10.443], [7.079, 8.586, 5.999], [0.622, 1.663, 11.212], [4.397, 6.359, 8.875], [4.321, 5.8, 7.379], [5.362, 8.706, 12.048], [3.992, 0.82, 12.678], [8.766, 8.815, 9.89], [7.799, 5.766, 12.787], [8.95, 6.718, 12.189], [0.946, 1.65, 8.641], [9.368, 7.419, 9.372], [2.76, 8.645, 8.41], [5.932, 1.28, 9.874], [4.743, 3.434, 12.405], [8.089, 6.135, 5.773], [7.242, 4.876, 6.419], [6.638, 9.414, 11.338], [4.459, 1.964, 9.985], [4.647, 9.858, 12.865], [6.336, 0.711, 5.517], [4.379, 8.102, 10.898], [3.079, 5.841, 11.107], [6.229, 2.314, 7.556], [5.731, 7.427, 13.048], [3.166, 3.71, 12.652], [0.662, 1.818, 7.03], [0.393, 9.435, 6.423], [3.767, 2.085, 8.49], [6.037, 2.273, 5.958], [2.039, 2.406, 6.454], [8.977, 3.139, 8.228], [6.831, 1.205, 8.557], [0.278, 0.103, 11.5], [0.237, 0.528, 6.124], [6.647, 10.227, 7.936], [4.456, 2.57, 5.818], [3.451, 2.866, 7.073], [8.239, 9.352, 11.306], [1.895, 8.942, 5.981], [2.313, 4.482, 11.527], [9.952, 2.892, 6.945], [6.951, 3.549, 5.447], [3.434, 4.455, 7.355], [9.718, 8.455, 5.83], [8.378, 7.651, 6.365], [4.802, 3.387, 10.749], [1.901, 3.656, 10.209], [3.227, 8.516, 6.836], [9.124, 0.173, 11.476], [10.252, 6.601, 13.154], [0.641, 10.06, 12.942], [3.613, 6.975, 6.508], [5.542, 4.628, 13.148], [5.815, 5.955, 10.958], [6.135, 9.835, 6.438], [9.064, 6.373, 10.602], [0.512, 7.299, 9.274], [1.898, 6.008, 14.368], [0.296, 9.447, 8.036], [5.799, 5.492, 6.813], [6.225, 5.95, 12.525], [1.095, 9.619, 10.445], [1.059, 0.265, 22.212], [4.894, 9.019, 21.732], [5.857, 4.593, 18.217], [-0.309, 0.269, 23.684], [5.253, 7.024, 17.969], [8.896, 2.014, 23.312], [1.059, 7.265, 22.21], [8.896, 9.013, 23.314], [-0.135, 2.09, 17.908], [8.692, 0.635, 19.772], [0.935, 10.476, 20.166], [3.022, 8.736, 14.906], [4.939, 7.268, 23.691], [7.264, 6.39, 18.621], [7.751, 0.264, 23.74], [3.749, 5.616, 18.758], [2.171, 2.015, 21.928], [-0.021, 5.724, 19.402], [1.773, 5.372, 18.468], [7.641, 2.708, 18.006], [-0.308, 7.268, 23.685], [7.751, 3.765, 23.739], [3.644, 9.014, 23.316], [6.308, 7.265, 22.217], [8.668, 4.974, 18.954], [-0.356, 5.521, 21.727], [4.082, 7.875, 16.22], [7.419, 2.015, 21.928], [8.868, 7.648, 19.102], [3.764, 10.299, 19.828], [9.78, 8.191, 16.773], [1.059, 3.765, 22.211], [4.982, 8.626, 19.398], [7.75, 7.264, 23.741], [4.94, 0.267, 23.689], [7.42, 5.516, 21.928], [2.804, 0.918, 13.714], [3.642, 1.95, 19.793], [7.422, 9.014, 21.928], [4.94, 3.767, 23.691], [3.643, 5.514, 23.317], [8.602, 8.259, 12.439], [0.272, 3.79, 20.057], [3.644, 2.014, 23.318], [9.626, 9.441, 19.785], [0.846, 7.499, 20.109], [-0.355, 9.019, 21.728], [4.893, 5.52, 21.733], [2.301, 1.663, 18.327], [-0.309, 3.766, 23.683], [2.499, 3.766, 23.739], [7.623, 7.416, 16.834], [5.31, 2.119, 18.698], [9.198, 2.58, 19.466], [3.601, 3.886, 19.773], [6.308, 0.264, 22.217], [6.37, 7.311, 20.155], [-0.09, 6.307, 17.171], [1.232, 0.846, 16.215], [2.499, 0.265, 23.739], [1.421, 5.253, 16.349], [-0.356, 2.02, 21.726], [2.172, 9.015, 21.924], [0.366, 9.183, 18.126], [8.895, 5.515, 23.313], [6.308, 3.765, 22.217], [4.893, 2.02, 21.733], [1.608, 10.074, 14.636], [3.384, 8.893, 17.737], [2.498, 7.265, 23.738], [2.086, 9.018, 19.335], [2.171, 5.515, 21.926], [8.272, 9.681, 16.436], [-0.027, 4.654, 14.776], [0.915, 4.713, 12.351], [1.246, 1.959, 17.245], [6.501, 9.347, 18.174], [3.315, 6.013, 16.647], [6.403, 3.214, 18.721], [3.44, 7.366, 19.807], [0.312, 8.616, 15.297], [7.015, 8.91, 16.784], [6.864, 3.479, 20.161], [5.862, 8.868, 15.8], [1.629, 3.287, 16.573], [0.647, 5.461, 13.691]]}, "run_times": ["melt and quench of 2 cells with the learned potential PET-MAD, 64 runs (158 atoms): 2,179 to 6,415 s each on 4 vCPUs (AMD EPYC, Intel Xeon).", "r²SCAN relaxation, 128 runs (158 atoms): 103 to 735 s each on 16 vCPUs (AMD EPYC, Intel Xeon).", "HSE06 single point, 4 runs (158 atoms): 361 to 470 s each on 16 vCPUs (AMD EPYC)."]}